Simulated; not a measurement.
{"formula": "CuAlGeTe4", "space_group": "I-4", "property": "infrared spectrum", "method": {"name": "r²SCAN+rVV10, from the harmonic vibrations at Γ and the Born charges, with the response to a field in r²SCAN", "program": "dft", "known_error": "In our tests of r²SCAN on 200 measured infrared and Raman lines of 41 crystals, half of the frequencies were within 1.6% and nine in ten within 7%, soft ones worst, but no intensity was compared with a measurement."}, "notes": ["By symmetry, the optical modes are 3A, seen in Raman spectra alone; and 5B + 5E, seen in both Raman and infrared spectra.", "Only a few kinds of bond are examined in naming a mode's motion, so it may also stretch others.", "The lines are at their harmonic, transverse frequencies. Stability away from Γ wasn't calculated. Intensities are areas, averaged over directions and for a mole of the formula as it's written. A relative one has the largest as 100, and is null where symmetry forbids the line. Brackets give the direction of the field that is absorbed. Only the main shares of the kinetic energy are given.", "The remaining notes are on the crystal's structure and ground state.", "r²SCAN+rVV10 puts Cu's and Ag's filled d levels too high, so such a compound's gap is typically 0.6 to 1.1 eV too narrow, and can close.", "With spin–orbit coupling a gap in r²SCAN+rVV10 is usually too narrow, so it needn't be nearer the real one than the gap without."], "caution": "Some of these results are doubtful; see the notes after them.", "values": {"infrared_active_lines": 10, "strongest_line_cm-1": 317, "its_intensity_km_per_mol": 442, "total_intensity_km_per_mol": 1131, "highest_polar_longitudinal_frequency_cm-1": 325, "lines": [{"frequency_cm-1": 60, "symmetry": "E (⊥ c)", "relative_intensity": 2, "raman_active": true, "kinetic_energy": "Te 78%"}, {"frequency_cm-1": 79, "symmetry": "B (∥ c)", "relative_intensity": 3, "raman_active": true, "kinetic_energy": "Te 57%, Cu 25%, Ge 16%"}, {"frequency_cm-1": 82, "symmetry": "E (⊥ c)", "relative_intensity": 0, "raman_active": true, "kinetic_energy": "Te 74%"}, {"frequency_cm-1": 107, "symmetry": "B (∥ c)", "relative_intensity": 0, "raman_active": true, "kinetic_energy": "Te 90%"}, {"frequency_cm-1": 108, "symmetry": "A", "relative_intensity": null, "raman_active": true, "kinetic_energy": "Te 100%"}, {"frequency_cm-1": 132, "symmetry": "A", "relative_intensity": null, "raman_active": true, "kinetic_energy": "Te 100%"}, {"frequency_cm-1": 148, "symmetry": "A", "relative_intensity": null, "raman_active": true, "kinetic_energy": "Te 100%"}, {"frequency_cm-1": 152, "symmetry": "E (⊥ c)", "relative_intensity": 4, "raman_active": true, "kinetic_energy": "Cu 67%, Te 32%", "motion": "stretches Cu–Te"}, {"frequency_cm-1": 159, "symmetry": "B (∥ c)", "relative_intensity": 9, "raman_active": true, "kinetic_energy": "Cu 63%, Te 37%", "motion": "stretches Cu–Te"}, {"frequency_cm-1": 214, "symmetry": "E (⊥ c)", "relative_intensity": 43, "raman_active": true, "kinetic_energy": "Ge 71%, Te 29%", "motion": "stretches Ge–Te"}, {"frequency_cm-1": 224, "symmetry": "B (∥ c)", "relative_intensity": 41, "raman_active": true, "kinetic_energy": "Ge 66%, Te 31%", "motion": "stretches Ge–Te"}, {"frequency_cm-1": 281, "symmetry": "B (∥ c)", "relative_intensity": 52, "raman_active": true, "kinetic_energy": "Al 84%"}, {"frequency_cm-1": 317, "symmetry": "E (⊥ c)", "relative_intensity": 100, "raman_active": true, "kinetic_energy": "Al 88%"}]}, "structure": {"cell": {"a": 5.917, "c": 11.634}, "sites": [["Cu", "2a", 0, 0, 0], ["Al", "2c", 0, 0.5, 0.25], ["Ge", "2b", 0, 0, 0.5], ["Te", "8g", 0.2287, 0.2659, 0.8679]], "relaxed_in": "r²SCAN+rVV10", "starting_structure": "a calculated one, made by putting other elements into a structure from the Materials Project or the Crystallography Open Database and relaxing it with the learned potential PET-OMat"}, "ground_state": {"method": "r²SCAN+rVV10", "program": "dft", "energy_above_hull_meV_per_atom": 0, "magnetic_order": "none"}, "notes_on_the_results": {"notes": ["The Born charges, as means over directions and each element's atoms, are 0.63 for Cu, 2.43 for Al, 2.38 for Ge and −1.36 for Te. A line's dipole needn't follow from the mean Born charges, since their principal values run from −2.03 to −0.54 for Te.", "Spin–orbit coupling more than halves the gap in r²SCAN+rVV10, so these values, which leave it out, may be far off."]}, "run_times": {"this_property": ["r²SCAN+rVV10 finite-difference Γ-point phonons with their ground state (7 atoms, 128 k-points): 49 s on 16 vCPUs (AMD EPYC).", "r²SCAN DFPT permittivity and Born charges with their ground state (7 atoms, 128 k-points, 432-point k-mesh for the density and further k-points of its own for the field's response): 2.3 min on 4 vCPUs (AMD EPYC 9R45).", "Together these used 22 vCPU-minutes."]}}